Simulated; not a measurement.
{"material": "amorphous SiO₂/largely crystalline HfO₂ with an oxide layer of P", "family": "dipole layers between amorphous silica and largely crystalline hafnia", "design": {"dopant": "P", "codopant": null, "share": 50}, "added_cations_1e14_per_cm2": {"P": 7.26}, "method": "Learned potentials made this structure. NEP89 quenched the two films, and PET-MAD relaxed them, and then, with every mass set to 25 u, melted the middle of the stack at 5000 K, held it at 3200 K for 4.5 ps, cooled it to 1400 K in 9 ps and then to 100 K, and relaxed it. r²SCAN at 500 eV (PAW, Γ point, dipole correction) then relaxed it for up to 12 steps, towards 0.12 eV/Å. Atoms tagged 0 stayed where the potentials put them, and those tagged 2 moved as one body. The undoped stacks' and crystalline oxides' values were calculated beforehand in the DFT code, with the same PAW files. A threshold shift is the vacuum step of a blank, which is the same stack with a layer of HfO₂, less this stack's. In trials with P alone, no chain of bonds joined the silica to the hafnia in 3 of 16 cells. The shift of such a cell is that of two separate faces with the oxide between them, and not of a bonded gate stack.", "check_against_measurements": "This method missed its check: for six elements, differences between mean shifts were 0.32 V off, where 0.25 was allowed and predicting no change gives 0.44. That supports a large change's direction, and not its size. The other quantities are unchecked. No measured shift was compared for P.", "limits": "There is no silicon channel, gate metal or fixed charge, and the layer was put at the interface by hand. The potentials have no explicit long-range electrostatics. PET-MAD's energies favour large dipoles more than r²SCAN's do, so it probably exaggerates differences between layers. The slab's free faces can set its gap. The melt's height is fixed by an assumed volume for each oxide, which the added thickness mostly repeats.", "note": "This is one small glass. Its step scatters from glass to glass by 0.6 to 1.2 V, depending on the layer, so only the mean of many is a prediction. A state's shares are as the DFT code divides it among the atoms, and another division would give other shares.", "zero_of_the_shifts": "The blank only adds HfO₂ to HfO₂, which should shift nothing, yet its vacuum step lies 0.26 ± 0.05 V from that of the stack with no layer, for an unknown cause. So the zero of these shifts is unsure by about that much, and those from the blank were mostly more negative than the measured ones.", "threshold_shift_of_all_cells_V": {"mean": -0.386, "standard_error": 0.126, "cells": 123, "mean_from_the_stack_with_no_layer": -0.117}, "r2SCAN": {"vacuum_step_hafnia_less_silica_eV": 0.601, "slab_gap_eV": 3.427, "highest_filled_state_shares": {"Si": 0.0, "O": 0.96, "Hf": 0.04, "P": 0.0}, "lowest_empty_state_shares": {"Si": 0.07, "O": 0.53, "Hf": 0.36, "P": 0.03}, "threshold_shift_V": -2.074, "largest_force_left_eV_per_angstrom": 0.094, "dopants": {"P": {"effective_coordination_number": 3.89, "oxygen_bond_angstrom": 1.536, "share_of_its_oxygens_on_Si": 0.07, "share_of_its_oxygens_on_Hf": 0.79}}, "Si_O_Si_bridges": 47, "oxygens_on_one_Si": 2, "O_O_bonds": 0}, "structure_from_the_learned_potentials": {"cell_angstrom": [10.5, 10.5, 30.0], "elements": "Si Si O O O O O Si O O Si O O O Si O O O Si O O Si Si O O O O Si O O O O Si O Si O Si O Si O O O O O Si O Si Si Si O O Si Si O O O O O O Si O O O O O Si O Si Si O Si O O O O Hf O Hf Hf Hf O O O O O O Hf Hf Hf O O O Hf Hf Hf O O O O O Hf O O O O Hf Hf O O Hf O Hf O O O Hf Hf O O O Hf Hf O O Hf O Hf Hf O Hf O Hf O O O O O O O O O O O O O O O O O O O P P O P O P O P O O O O O O P P O O O O P", "tags": "0001110101000000110010010001101100011110110111111000000001011011000101102221221221121121121221121121222211112222121212121211112221221111111122221111111111111111111111111111", "positions_angstrom": [[7.484, 8.54, 5.971], [7.099, 0.85, 5.96], [1.597, 6.34, 5.629], [5.805, 0.502, 11.743], [5.382, 4.991, 11.872], [8.442, 9.999, 11.332], [4.735, 9.194, 8.638], [1.532, 7.856, 10.778], [6.748, 2.186, 5.093], [0.272, 0.586, 10.766], [2.865, 2.581, 6.096], [6.34, 3.605, 7.204], [8.898, 7.745, 6.018], [1.711, 3.65, 5.659], [1.023, 4.974, 6.27], [5.766, 0.5, 6.859], [2.78, 4.92, 12.489], [8.099, 4.804, 11.697], [5.43, 6.338, 5.735], [4.28, 2.982, 5.456], [6.512, 2.818, 10.882], [6.027, 9.98, 8.11], [9.657, 0.68, 7.79], [9.961, 2.979, 11.16], [5.428, 6.012, 7.35], [2.886, 7.628, 7.586], [1.308, 4.886, 7.872], [3.952, 4.229, 11.644], [1.585, 6.457, 9.968], [9.919, 5.189, 6.079], [6.735, 10.442, 9.486], [0.14, 5.309, 12.29], [6.574, 5.019, 7.987], [10.076, 2.051, 8.584], [5.82, 3.424, 5.663], [1.78, 2.496, 9.969], [6.867, 10.016, 11.032], [4.202, 2.679, 12.153], [1.537, 5.898, 12.845], [6.456, 7.503, 5.305], [4.34, 1.62, 9.79], [9.884, 5.092, 9.762], [7.07, 8.876, 7.519], [1.875, 7.401, 12.295], [6.671, 4.422, 11.044], [6.542, 5.016, 9.565], [9.643, 4.556, 11.266], [5.22, 1.877, 11.148], [9.787, 9.862, 10.434], [3.097, 2.569, 7.695], [2.08, 8.963, 5.5], [1.762, 10.338, 6.33], [2.645, 7.499, 5.981], [8.332, 1.097, 6.98], [2.472, 10.2, 7.774], [7.482, 9.965, 5.159], [10.321, 6.966, 8.029], [2.587, 8.815, 10.028], [4.007, 6.961, 5.292], [0.545, 5.835, 8.929], [7.179, 1.593, 13.771], [2.395, 1.121, 5.575], [9.445, 9.975, 8.855], [3.693, 4.119, 10.021], [0.201, 0.15, 6.659], [9.241, 6.435, 6.908], [7.943, 5.784, 7.599], [0.252, 2.058, 10.094], [3.154, 8.936, 8.508], [0.04, 8.483, 10.78], [3.218, 2.712, 9.29], [5.884, 4.93, 5.007], [5.539, 4.192, 22.977], [5.541, 7.693, 22.97], [8.066, 0.699, 23.171], [2.54, 7.85, 20.655], [8.063, 7.697, 23.168], [4.282, 0.692, 24.554], [3.503, 9.934, 14.802], [9.532, 4.195, 24.566], [2.812, 7.689, 23.161], [0.767, 6.948, 16.637], [2.271, 3.612, 18.485], [0.292, 0.705, 22.972], [1.554, 10.458, 14.696], [1.885, 5.997, 21.267], [4.284, 4.19, 24.559], [8.117, 0.118, 19.825], [4.818, 6.697, 15.723], [5.572, 2.444, 24.934], [9.301, 2.028, 16.631], [0.288, 4.193, 22.983], [9.532, 7.696, 24.555], [6.084, 4.105, 20.607], [2.2, 4.153, 20.501], [3.133, 2.438, 24.988], [1.584, 9.574, 21.34], [6.427, 2.18, 21.154], [0.324, 9.447, 24.917], [3.585, 8.195, 15.47], [1.701, 9.443, 23.45], [0.29, 7.691, 22.972], [2.816, 0.696, 23.163], [3.134, 9.44, 24.975], [0.128, 4.184, 19.623], [0.605, 0.741, 20.71], [3.014, 1.799, 18.067], [8.399, 8.224, 17.333], [8.383, 5.951, 24.987], [9.536, 0.696, 24.557], [5.543, 0.703, 22.975], [1.696, 2.443, 23.462], [3.041, 5.79, 16.243], [5.572, 9.444, 24.921], [6.042, 3.999, 18.517], [6.948, 5.945, 23.459], [5.087, 0.468, 21.028], [8.064, 4.196, 23.18], [4.52, 2.7, 16.975], [3.134, 5.945, 24.985], [5.732, 7.668, 20.754], [6.951, 9.447, 23.458], [1.693, 2.386, 21.328], [6.798, 9.691, 21.16], [10.379, 8.139, 18.118], [4.234, 9.19, 21.074], [4.281, 7.69, 24.549], [1.696, 5.94, 23.462], [8.385, 9.446, 24.986], [0.28, 3.186, 17.701], [0.323, 5.947, 24.933], [6.948, 2.446, 23.464], [4.17, 6.94, 19.929], [1.086, 1.398, 18.85], [9.709, 9.581, 19.493], [5.59, 4.862, 16.194], [6.449, 5.939, 21.411], [5.978, 7.74, 16.891], [1.616, 8.126, 18.998], [9.258, 1.382, 20.711], [8.384, 2.445, 24.993], [5.572, 5.944, 24.926], [0.324, 2.442, 24.936], [2.813, 4.192, 23.177], [7.395, 0.466, 16.023], [0.913, 4.472, 16.267], [0.303, 9.899, 16.838], [6.941, 2.884, 16.422], [4.039, 1.156, 19.539], [7.586, 1.446, 18.346], [2.809, 0.052, 16.776], [5.701, 3.65, 17.101], [9.307, 4.994, 19.254], [6.758, 9.536, 14.05], [7.87, 1.718, 16.899], [1.381, 6.063, 14.429], [6.604, 0.566, 14.623], [6.617, 9.578, 18.509], [1.321, 0.288, 16.2], [6.388, 8.554, 11.755], [5.734, 7.246, 13.883], [6.933, 7.236, 19.141], [5.122, 0.624, 15.022], [4.398, 9.226, 13.102], [1.295, 1.824, 16.36], [7.015, 8.205, 17.958], [5.776, 8.593, 13.189], [9.114, 4.401, 17.828], [4.13, 4.011, 20.518], [9.682, 6.478, 19.178], [8.176, 4.596, 20.15], [1.532, 5.829, 15.971]]}, "structure_after_r2SCAN": {"cell_angstrom": [10.5, 10.5, 30.0], "elements": "Si Si O O O O O Si O O Si O O O Si O O O Si O O Si Si O O O O Si O O O O Si O Si O Si O Si O O O O O Si O Si Si Si O O Si Si O O O O O O Si O O O O O Si O Si Si O Si O O O O Hf O Hf Hf Hf O O O O O O Hf Hf Hf O O O Hf Hf Hf O O O O O Hf O O O O Hf Hf O O Hf O Hf O O O Hf Hf O O O Hf Hf O O Hf O Hf Hf O Hf O Hf O O O O O O O O O O O O O O O O O O O P P O P O P O P O O O O O O P P O O O O P", "tags": "0001110101000000110010010001101100011110110111111000000001011011000101102221221221121121121221121121222211112222121212121211112221221111111122221111111111111111111111111111", "positions_angstrom": [[7.484, 8.54, 5.971], [7.099, 0.85, 5.96], [1.597, 6.34, 5.629], [5.798, 0.52, 11.731], [5.38, 5.015, 11.854], [8.43, 9.973, 11.325], [4.735, 9.194, 8.638], [1.532, 7.851, 10.779], [6.748, 2.186, 5.093], [0.257, 0.581, 10.76], [2.865, 2.581, 6.096], [6.34, 3.605, 7.204], [8.898, 7.745, 6.018], [1.711, 3.65, 5.659], [1.023, 4.974, 6.27], [5.766, 0.5, 6.859], [2.78, 4.942, 12.488], [8.107, 4.817, 11.685], [5.43, 6.338, 5.735], [4.28, 2.982, 5.456], [6.518, 2.834, 10.883], [6.027, 9.98, 8.11], [9.657, 0.68, 7.79], [9.967, 2.982, 11.157], [5.428, 6.012, 7.35], [2.886, 7.628, 7.586], [1.308, 4.886, 7.872], [3.948, 4.254, 11.641], [1.598, 6.46, 9.957], [9.919, 5.189, 6.079], [6.73, 10.419, 9.492], [0.15, 5.313, 12.295], [6.574, 5.019, 7.987], [10.076, 2.051, 8.584], [5.82, 3.424, 5.663], [1.783, 2.48, 9.964], [6.847, 10.006, 11.053], [4.203, 2.706, 12.142], [1.536, 5.912, 12.878], [6.456, 7.503, 5.305], [4.352, 1.641, 9.785], [9.896, 5.094, 9.767], [7.07, 8.876, 7.519], [1.865, 7.406, 12.295], [6.674, 4.437, 11.049], [6.542, 5.015, 9.558], [9.652, 4.56, 11.277], [5.226, 1.898, 11.153], [9.775, 9.853, 10.432], [3.097, 2.569, 7.695], [2.08, 8.963, 5.5], [1.762, 10.338, 6.33], [2.645, 7.499, 5.981], [8.332, 1.097, 6.98], [2.472, 10.2, 7.774], [7.482, 9.965, 5.159], [10.321, 6.966, 8.029], [2.585, 8.813, 10.023], [4.007, 6.961, 5.292], [0.549, 5.837, 8.934], [7.122, 1.626, 13.754], [2.395, 1.121, 5.575], [9.439, 9.975, 8.848], [3.675, 4.135, 10.013], [0.201, 0.15, 6.659], [9.241, 6.435, 6.908], [7.943, 5.784, 7.599], [0.254, 2.055, 10.098], [3.154, 8.936, 8.508], [0.039, 8.473, 10.75], [3.22, 2.721, 9.294], [5.884, 4.93, 5.007], [5.451, 4.246, 23.048], [5.454, 7.747, 23.041], [7.979, 0.753, 23.242], [2.47, 7.905, 20.733], [7.976, 7.751, 23.239], [4.195, 0.746, 24.625], [3.465, 10.014, 14.87], [9.444, 4.249, 24.637], [2.725, 7.743, 23.232], [0.714, 7.049, 16.622], [2.218, 3.668, 18.553], [0.204, 0.759, 23.044], [1.516, 10.53, 14.75], [1.822, 6.056, 21.338], [4.196, 4.244, 24.631], [8.039, 0.199, 19.863], [4.78, 6.762, 15.804], [5.485, 2.498, 25.005], [9.281, 2.155, 16.573], [0.2, 4.247, 23.054], [9.445, 7.75, 24.626], [6.02, 4.159, 20.678], [2.141, 4.214, 20.594], [3.045, 2.492, 25.06], [1.495, 9.63, 21.393], [6.351, 2.229, 21.204], [0.236, 9.501, 24.988], [3.568, 8.277, 15.509], [1.613, 9.497, 23.521], [0.203, 7.745, 23.043], [2.729, 0.75, 23.235], [3.046, 9.494, 25.046], [0.082, 4.254, 19.689], [0.533, 0.812, 20.789], [2.96, 1.863, 18.145], [8.356, 8.195, 17.327], [8.295, 6.005, 25.059], [9.448, 0.75, 24.629], [5.456, 0.757, 23.046], [1.609, 2.497, 23.534], [2.992, 5.88, 16.316], [5.484, 9.498, 24.993], [6.003, 4.064, 18.559], [6.861, 5.999, 23.53], [5.003, 0.524, 21.112], [7.976, 4.25, 23.251], [4.474, 2.75, 17.036], [3.046, 5.999, 25.057], [5.65, 7.727, 20.844], [6.863, 9.501, 23.529], [1.64, 2.434, 21.392], [6.704, 9.76, 21.178], [10.326, 8.202, 18.176], [4.146, 9.253, 21.155], [4.194, 7.744, 24.62], [1.608, 5.994, 23.533], [8.298, 9.5, 25.057], [0.242, 3.253, 17.768], [0.235, 6.001, 25.005], [6.861, 2.5, 23.536], [4.103, 7.01, 19.99], [1.006, 1.467, 18.908], [9.608, 9.63, 19.514], [5.519, 4.915, 16.23], [6.368, 5.994, 21.469], [5.924, 7.796, 16.956], [1.547, 8.157, 19.058], [9.186, 1.434, 20.774], [8.297, 2.499, 25.064], [5.484, 5.998, 24.997], [0.237, 2.496, 25.008], [2.725, 4.246, 23.248], [7.411, 0.555, 16.026], [0.869, 4.56, 16.333], [0.264, 9.978, 16.89], [6.885, 2.952, 16.444], [3.973, 1.216, 19.604], [7.642, 1.56, 18.36], [2.774, 0.11, 16.83], [5.648, 3.707, 17.151], [9.257, 5.052, 19.319], [6.739, 9.579, 14.1], [7.869, 1.822, 16.903], [1.389, 6.077, 14.453], [6.585, 0.623, 14.659], [6.654, 9.704, 18.436], [1.285, 0.365, 16.259], [6.357, 8.578, 11.814], [5.697, 7.296, 13.944], [6.877, 7.39, 19.224], [5.109, 0.678, 15.074], [4.382, 9.306, 13.159], [1.273, 1.896, 16.415], [6.995, 8.285, 17.992], [5.745, 8.647, 13.259], [9.064, 4.441, 17.9], [4.072, 4.092, 20.552], [9.634, 6.533, 19.21], [8.124, 4.67, 20.212], [1.489, 5.907, 16.023]]}, "run_times": ["melt and quench of 2 cells with the learned potential PET-MAD, 64 runs (172 atoms): 2,562 to 6,478 s each on 4 vCPUs (AMD EPYC, Intel Xeon).", "r²SCAN relaxation, 127 runs (172 atoms): 106 to 929 s each on 16 vCPUs (AMD EPYC, Intel Xeon).", "HSE06 single point, 4 runs (172 atoms): 365 to 768 s each on 16 vCPUs (AMD EPYC, Intel Xeon)."]}